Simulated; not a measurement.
{"formula": "Ce(AsO4)Br", "space_group": "C2/m", "property": "band gap", "method": {"name": "HSE06, without phonons or spin–orbit coupling, but for the values that name the coupling", "program": "dft", "known_error": "In our three tests on gaps that end in an empty f level, HSE06 without spin–orbit coupling lay 0 to 1.1 eV above the measured optical gap."}, "notes": ["The change that spin–orbit coupling makes to the gap is from HSE06 made self-consistent with it.", "Coordinates of k are in the reciprocal axes of the conventional cell."], "values": {"band_gap_eV": 1.5, "gap_type": "direct", "valence_top_at": "zone-boundary point k = (1, 0, 0)", "conduction_bottom_at": "zone-boundary point k = (1, 0, 0)", "least_direct_gap_eV": 1.5, "band_gap_with_spin_orbit_eV": 1.38, "gap_type_with_spin_orbit": "indirect, but nearly direct", "valence_top_with_spin_orbit_at": "Γ", "conduction_bottom_with_spin_orbit_at": "near k = (0, 0.33, 0.5)", "least_direct_gap_with_spin_orbit_eV": 1.4}, "structure": {"cell": {"a": 10.323, "b": 7.041, "c": 6.756, "beta": 105.21}, "sites": [["Ce", "4i", 0.2443, 0, 0.1459], ["As", "4i", 0.3654, 0, 0.7342], ["O", "4i", 0.2901, 0, 0.4833], ["O", "4i", 0.4681, 0, 0.2217], ["O", "8j", 0.1908, 0.3169, 0.1447], ["Br", "4i", 0.0183, 0, 0.7585]], "relaxed_in": "r²SCAN", "starting_structure": "a calculated one from the Alexandria database"}, "ground_state": {"method": "r²SCAN", "program": "dft", "energy_above_hull_meV_per_atom": 0, "band_gap_eV": 0.63, "magnetic_order": "none"}, "notes_on_the_results": {"notes": ["The valence bands are as high at Γ, to within 0.01 eV."]}, "run_times": {"this_property": ["HSE06 single point with band energies, 2 runs (14 atoms): 1.9 min (30 k-points, bands at 7 k-points) and 4.7 min (75 k-points, bands at 8 k-points) on 16 vCPUs (Intel Xeon).", "r²SCAN+SOC single point with band energies (14 atoms, 48 k-points, with a search for the band edges over many further k-points): 1.7 min on 16 vCPUs (Intel Xeon).", "HSE06+SOC single point with band energies (14 atoms, 30 k-points, bands at 1 k-point): 8.6 min on 16 vCPUs (Intel Xeon).", "Together these used 4.5 vCPU-hours."]}}